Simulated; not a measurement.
{"formula": "AgGa5Se4S4", "space_group": "P-42m", "property": "spin–orbit splittings at the band edges", "method": {"name": "r²SCAN with spin–orbit coupling", "program": "dft", "known_error": "In our tests on 11 semiconductors with no atom heavier than tellurium, r²SCAN's split-off energies were typically 5% under the measured ones (in Carrier and Wei, arXiv:cond-mat/0403409), while its gaps are usually too narrow, and its spin splittings have had only one test against measurement (Sakano et al., arXiv:1205.3005)."}, "notes": ["The bands, and so the gap, were made self-consistent with spin–orbit coupling, with no atom moved.", "The remaining notes are on the crystal's structure and ground state.", "r²SCAN puts Cu's and Ag's filled d levels too high, so such a compound's gap is typically 0.6 to 1.1 eV too narrow, and can close."], "values": {"r²SCAN_gap_without_the_coupling_eV": 0.94, "r²SCAN_gap_with_the_coupling_eV": 0.94, "valence_top_at": "A", "conduction_bottom_at": "Γ", "valence_spin_splitting_meV": 0, "valence_spin_splitting_coefficient_α_eV_Å": "under 0.05", "conduction_spin_splitting_meV": 0, "conduction_spin_splitting_coefficient_α_eV_Å": 0.05}, "structure": {"cell": {"a": 5.365, "c": 11.431}, "sites": [["Ag", "1a", 0, 0, 0], ["Ga", "1b", 0.5, 0.5, 0.5], ["Ga", "4m", 0, 0.5, 0.2694], ["Se", "4n", 0.2672, 0.2672, 0.146], ["S", "4n", 0.243, 0.243, 0.606]], "relaxed_in": "r²SCAN", "starting_structure": "a calculated one, made by putting other elements into a structure from the Materials Project or the Crystallography Open Database and relaxing it with the learned potential PET-OMat"}, "ground_state": {"method": "r²SCAN", "program": "dft", "energy_above_hull_meV_per_atom": 13, "magnetic_order": "none"}, "notes_on_the_results": {"notes": ["Without the coupling, neither edge is a threefold level that lies clear of the other bands, so no split-off energy is given.", "Spins at the valence edge: the band's two branches lie within 1 meV of each other. Near A they have no splitting that is linear in k, or one with a coefficient under 0.05 eV Å. The fit gives about 0.026, which is too small to be resolved here.", "Spins at the conduction edge: the band's two branches lie within 1 meV of each other. Near Γ they part by 2αk, with a linear coefficient α of 0.05 eV Å across [0 0 1] and next to nothing along it. The spins turn the opposite way to k as k goes round the point, in Dresselhaus's pattern. Their component along any one axis makes up at most 50% of their squared length, with each direction of k weighted by its splitting squared. Rashba's pattern makes up 0% of the spins' squared length, with the same weights."]}, "run_times": {"this_property": ["r²SCAN+SOC single point with band energies (14 atoms, 75 k-points, with a search for the band edges over many further k-points): 1.9 min on 16 vCPUs (AMD EPYC)."]}}